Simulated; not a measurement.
{"series": "Guests put into the same voids of amorphous NbN, in which only the guest changes", "guest": "Li", "host": "amorphous NbN", "what": "One extra Li atom, put in turn into each cell's roomiest void and the roomiest that lies 4.5 Å or more from that, and the lowest way that was found out of the place in which it comes to rest. That can be the site of a host atom, which it has pushed away. These are single hops, often uphill or with neighbours moving too, and not a path across the film.", "method": "Plane-wave PAW DFT in our DFT code, in neutral cells at the host's own lattice, with a Gaussian smearing of 0.1 eV and no vibrational terms. r²SCAN relaxed the atoms to about 0.025 eV/Å, and ran climbing-image elastic bands to 0.06, at the one k-point (¼, ¼, ¼) and without the program's default test that a top has only one unstable direction. Its energies are single points with a search for lower electronic states, on a shifted 2×2×2 mesh, with a smooth cutoff centred on 510 eV, and are extrapolated to no smearing. PBEsol and RPBE have the same structures, scaled to the host's volume in that functional, with no relaxation or search of their own, so a very low barrier can come out negative. They start from r²SCAN's state, or for a foreign guest from V to Ni afresh, with a moment on it.", "search": "The learned potential PET-MAD-S 1.6 let the guest fall, up to six times, to any lower state that it found within 2 Å or behind a barrier under 0.3 eV. It then pulled it in up to 16 directions until it rested in a well 2 Å or more away, and relaxed up to six of those paths. r²SCAN ran up to four of the lowest. From r²SCAN's start, another learned potential then made bands to up to 32 points around the guest, and r²SCAN ran up to three of the lowest. Where r²SCAN met a lower start, both searches proposed again from there, for up to six rounds in all. r²SCAN's lowest band from the last start that moves the guest 1.8 Å or more is given, with any that ends in a well preferred. In 1 of the voids a like guest's result pointed to a much lower path or site, so its path, or its whole structure with this guest in its place, was tried too, with more rounds from any lower start. ", "definitions": "The solution energy is the cell's with the guest, less the host's and that of an atom of the guest's element. Where the host relaxed to a lower state once the guest was taken out, that state is the reference (host_settled_by_eV). The barrier is the path's top over its start, and the top over the element is the sum of those two. Any settling of the glass along the path counts in its top and end. An element's reference is its crystal, relaxed in each functional: body-centred cubic Li. A rate is (kT/h) exp(−barrier/kT), with that prefactor assumed, for a guest that is already at the start. It ignores the hop back, and so is no rate of diffusion. Neighbours lie within 0.45 Å of the sum of the two covalent radii. Charges and volumes are Bader's, and are null where the program warned of unstable basins at or beside the guest, and for Be, whose charges proved erratic. Moments are Hirshfeld's, and in a host that is otherwise no magnet a small one on the cell alone may be an artefact. atoms_near lists those within 3.6 Å of the guest, by their x, y and z from it in Å. band is at the one k-point, and gives each image's distance of the guest from its start in Å, and its energy in eV. Of the other bands, an unfinished one was usually stopped as too high, so its top is no saddle, and one to no well ends under 0.05 eV below its top. band's_warnings are the program's own codes. estimated_change_at_a_relaxed_volume_eV comes from the pressures and the bulk modulus, and isn't included in any value.", "lab_check": "This missed its check. It rests on three loose measurements of Cu's activation energy, with a mark of 25% on average. The last probably includes the energy of solution, and our mean top over the element is 58% under it. We found no value that we could use for amorphous Ta–N, Ta–Si–N, Ti–Si–N, W–N or a carbide. In 32 scored cases in metallic glasses the same barrier was on average 53% off, and too low in all. So these single hops' barriers and rates shouldn't be taken for those of long-range diffusion. No solution energy was checked.", "known_errors": "Sites differ, so in nitrides and carbides a case's mean solution energy has a standard error of about 0.24 eV (34% of its typical size), and its mean barrier one of 0.23 eV (18%). In other hosts those are 0.16 eV (26%) and 0.18 eV (16%). A missed path leaves a barrier too high, and a missed site leaves a solution energy too high and usually its barrier too low. A settling of the glass that no run exposed counts as binding, and leaves a solution energy too low. The later rounds of the search lowered the first round's top by over 0.1 eV in 161 of 791 voids. In 5% of hops the motion across the top is chiefly the host's, so the barrier of the guest's own step may differ. In 15 cases, a search twice as hard from another seed moved 90 solution energies by a mean of 0.24 eV (31% of their mean size): 22 down and 14 up by over 0.1 eV, and at worst by 2.0. It moved 88 barriers by a mean of 0.29 eV (22% of their mean size): 22 down and 24 up by over 0.1 eV, and at worst by 2.5. It moved those 15 cases' mean barriers by a mean of 0.16 eV (12% of their mean size). Going from the one k-point to the mesh moved 1309 barriers of voids and vacancies by a mean of 0.05 eV (5% of their mean size), and a 3×3×3 mesh then moved 16 voids' barriers by a mean of 0.02 eV (1% of their mean size). VASP's r²SCAN, on the same structures, differed from 23 barriers by a mean of 0.005 eV (0.5% of their mean size). The test of a top's order left 13 voids' barriers unchanged, 12 of them in metallic glasses. Three more, in trial cells of nitrides, gave no comparison, as the repeat found a lower start. No larger cell was tried.", "the_host": {"cells": "3 periodic cells with no surface, chosen from four or five for a low energy and no strong Bragg peak, though so small a cell can be partly ordered or demixed. Learned potentials quenched them from the melt (NEP89, under 1 GPa, at about 100 K/ps; PET-MAD-S 1.6 at about 200 K/ps), with springs to keep hot anions from pairing. The learned PET-MAD-S 1.6 annealed each briefly and kept whichever of 500 or more local disturbances, swaps of unlike atoms among them, lowered it, and r²SCAN relaxed it to about zero stress. Such a glass can still settle further, and a deposited film can be more porous, less pure or crystalline.", "atoms_in_a_cell": {"N": 56, "Nb": 56}, "in_r²SCAN_without_spin": {"density_g_cm3": 7.47, "one_cell's_rough_bulk_modulus_GPa": 240, "states_at_the_Fermi_level_per_eV_and_atom": 0.36, "mean_Bader_charges_e": {"N": -1.64, "Nb": 1.64}}}, "over_the_voids": {"solution_energy_eV": {"count": 6, "mean": {"PBEsol": -0.75, "RPBE": -0.56}, "r²SCAN's_range": [-1.34, -0.28], "r²SCAN's_standard_error": 0.16, "methods'_agreement_beyond_0.05_eV": {"on_each_member's_sign": {"agree": 6, "disagree": 0}, "on_each_pair's_order": {"agree": 12, "disagree": 1, "too_close_to_tell": 2}}}, "barrier_eV": {"count": 6, "mean": {"r²SCAN": 1.28, "PBEsol": 1.2, "RPBE": 1.22}, "r²SCAN's_range": [0.75], "r²SCAN's_standard_error": 0.25, "methods'_agreement_beyond_0.05_eV": {"on_each_member's_sign": {"agree": 6, "disagree": 0}, "on_each_pair's_order": {"agree": 12, "disagree": 3}}}, "top_over_the_element_eV": {"count": 6, "mean": {"r²SCAN": 0.58, "PBEsol": 0.45, "RPBE": 0.66}, "r²SCAN's_range": [-0.59, 1.22], "r²SCAN's_standard_error": 0.27, "methods'_agreement_beyond_0.05_eV": {"on_each_member's_sign": {"agree": 6, "disagree": 0}, "on_each_pair's_order": {"agree": 12, "disagree": 2, "too_close_to_tell": 1}}}}, "voids": [{"cell": 1, "doubts": ["Some of these results are doubtful; see the notes after them."], "solution_energy_eV": {"r²SCAN": -0.82, "PBEsol": -0.91, "RPBE": -0.64}, "barrier_eV": {"r²SCAN": 2.04, "PBEsol": 1.71, "RPBE": 2.09}, "top_over_the_element_eV": {"r²SCAN": 1.22, "PBEsol": 0.8, "RPBE": 1.45}, "end_over_start_eV": {"r²SCAN": 1.8, "PBEsol": 1.51, "RPBE": 1.78}, "log10_of_the_hop's_rate_per_s": {"100 °C": {"r²SCAN": -14.6, "PBEsol": -10.2, "RPBE": -15.3, "spread": 5.1}, "400 °C": {"r²SCAN": -2.1, "PBEsol": 0.3, "RPBE": -2.5, "spread": 2.8}}, "in_r²SCAN": {"start's_distance_from_the_void_Å": 0.3, "at_the_start": {"neighbours": {"N": {"count": 4, "shortest_Å": 1.91, "mean_Å": 2.08}, "Nb": {"count": 9, "shortest_Å": 2.72, "mean_Å": 2.86}}, "charge_e": 0.85, "volume_Å³": 2.7, "moment_μB": 0.0}, "host_atoms_displaced_over_1_Å_at_the_start": {}, "rise_in_the_cell's_pressure_on_insertion_GPa": 0.4, "estimated_change_at_a_relaxed_volume_eV": {"solution_energy": 0.0, "barrier": -0.01}, "at_the_top": {"neighbours": {"N": {"count": 4, "shortest_Å": 1.91, "mean_Å": 2.1}, "Nb": {"count": 10, "shortest_Å": 2.78, "mean_Å": 2.96}}, "charge_e": 0.85, "volume_Å³": 2.8, "moment_μB": 0.0, "atoms_near": "N 1.29 0.62 1.27; N -2.09 -0.02 -0.40; N -0.22 1.99 -0.77; N 0.23 -2.16 -0.29; Nb 1.20 -1.35 -2.11; Nb -1.87 1.97 0.59; Nb -1.54 -2.02 -1.20; Nb -1.47 0.92 -2.25; Nb -0.10 0.68 2.77; Nb 2.84 0.24 -0.10; Nb 1.90 -2.23 0.76; Nb 1.26 1.60 -2.38; Nb 1.36 2.80 0.74; N -0.82 -1.12 -2.94; Nb -2.95 -0.91 1.29; N -2.21 0.69 2.42; N -0.39 2.69 1.97; N 2.64 2.17 -0.83; N 2.69 0.08 -2.34"}, "moving_most_across_the_top": "N, 5.7 Å from the guest", "at_the_end": {"neighbours": {"N": {"count": 3, "shortest_Å": 1.95, "mean_Å": 2.12}, "Nb": {"count": 8, "shortest_Å": 2.58, "mean_Å": 3.02}}, "charge_e": 0.85, "volume_Å³": 3.1, "moment_μB": 0.0}, "jump_Å": 2.1, "neighbours_left_behind": 7, "other_atoms_that_moved_over_1_Å": ["N 4.3", "Nb 1.8", "N 1.5"], "band": [[0.0, 0.0], [0.1, 0.68], [0.2, 1.74], [0.2, 0.96], [0.2, 0.96], [0.2, 1.75], [0.2, 2.13], [0.2, 1.21], [0.3, 1.44], [1.0, 1.77], [2.1, 1.95]], "band's_warnings": ["neb_end_point"], "other_bands'_tops_eV": ["2.64", "2.98", "3.51 (unfinished)", "3.52 (unfinished)", "3.66 (unfinished)"], "moved_with_spin": false, "rise_in_the_cell's_pressure_from_start_to_top_GPa": -1.32}, "notes_on_the_results": {"doubts": ["The motion across the top is chiefly that of other atoms, so the barrier of the hopping atom's own step may differ."]}}, {"cell": 1, "solution_energy_eV": {"PBEsol": -1.02, "RPBE": -0.75}, "barrier_eV": {"PBEsol": 2.16, "RPBE": 1.79}, "top_over_the_element_eV": {"PBEsol": 1.14, "RPBE": 1.04}, "end_over_start_eV": {"PBEsol": 0.52, "RPBE": 0.39}, "log10_of_the_hop's_rate_per_s": {"100 °C": {"r²SCAN": -14.8, "PBEsol": -16.2, "RPBE": -11.3, "spread": 4.9}, "400 °C": {"r²SCAN": -2.2, "PBEsol": -3.0, "RPBE": -0.2, "spread": 2.8}}, "in_r²SCAN": {"start's_distance_from_the_void_Å": 0.4, "at_the_start": {"neighbours": {"N": {"count": 4, "shortest_Å": 1.9, "mean_Å": 2.06}, "Nb": {"count": 9, "shortest_Å": 2.68, "mean_Å": 2.88}}, "charge_e": 0.85, "volume_Å³": 2.6, "moment_μB": 0.0}, "host_atoms_displaced_over_1_Å_at_the_start": {}, "rise_in_the_cell's_pressure_on_insertion_GPa": 0.67, "estimated_change_at_a_relaxed_volume_eV": {"solution_energy": -0.01, "barrier": -0.07}, "at_the_top": {"neighbours": {"N": {"count": 3, "shortest_Å": 1.76, "mean_Å": 1.77}, "Nb": {"count": 5, "shortest_Å": 2.47, "mean_Å": 2.76}}, "charge_e": 0.84, "volume_Å³": 2.5, "moment_μB": 0.0}, "moving_most_across_the_top": "the guest", "at_the_end": {"neighbours": {"N": {"count": 4, "shortest_Å": 2.08, "mean_Å": 2.22}, "Nb": {"count": 9, "shortest_Å": 2.79, "mean_Å": 3.05}}, "charge_e": 0.89, "volume_Å³": 3.0, "moment_μB": 0.0}, "jump_Å": 3.14, "neighbours_left_behind": 9, "other_atoms_that_moved_over_1_Å": ["Nb 2.7"], "band": [[0.0, 0.0], [0.1, 1.43], [0.1, 2.03], [0.3, 1.14], [1.5, 2.08], [2.5, 1.08], [3.1, 0.62]], "other_bands'_tops_eV": ["2.08", "3.22", "3.22 (unfinished)"], "moved_with_spin": false, "rise_in_the_cell's_pressure_from_start_to_top_GPa": 1.36}}, {"cell": 2, "solution_energy_eV": {"r²SCAN": -1.34, "PBEsol": -1.44, "RPBE": -1.1}, "barrier_eV": {"r²SCAN": 0.75, "PBEsol": 0.74, "RPBE": 0.85}, "top_over_the_element_eV": {"r²SCAN": -0.59, "PBEsol": -0.71, "RPBE": -0.25}, "end_over_start_eV": {"r²SCAN": 0.68, "PBEsol": 0.67, "RPBE": 0.77}, "log10_of_the_hop's_rate_per_s": {"100 °C": {"r²SCAN": 2.7, "PBEsol": 3.0, "RPBE": 1.4, "spread": 1.6}, "400 °C": {"r²SCAN": 7.5, "PBEsol": 7.6, "RPBE": 6.8, "spread": 0.8}}, "in_r²SCAN": {"start's_distance_from_the_void_Å": 0.1, "at_the_start": {"neighbours": {"N": {"count": 5, "shortest_Å": 2.24, "mean_Å": 2.31}, "Nb": {"count": 8, "shortest_Å": 2.83, "mean_Å": 3.04}}, "charge_e": 0.9, "volume_Å³": 3.2, "moment_μB": 0.0, "atoms_near": "N 1.47 -0.35 1.65; N -1.33 0.06 -1.82; N 1.49 -1.35 -1.13; N -1.96 0.56 1.17; N 0.77 2.19 0.49; N -1.19 -2.12 0.57; Nb -1.05 2.39 1.10; N 1.05 1.34 -2.29; Nb 0.29 -0.76 -2.77; Nb 0.05 -1.72 2.34; Nb 0.03 -2.93 -0.84; Nb 2.61 1.24 1.10; Nb -2.93 0.75 -0.75; Nb 2.55 -1.81 0.61; Nb 2.76 0.33 -1.68"}, "host_atoms_displaced_over_1_Å_at_the_start": {}, "rise_in_the_cell's_pressure_on_insertion_GPa": 0.14, "estimated_change_at_a_relaxed_volume_eV": {"solution_energy": 0.0, "barrier": 0.0}, "at_the_top": {"neighbours": {"N": {"count": 3, "shortest_Å": 1.88, "mean_Å": 2.04}, "Nb": {"count": 5, "shortest_Å": 2.57, "mean_Å": 2.78}}, "charge_e": 0.85, "volume_Å³": 3.0, "moment_μB": 0.0, "atoms_near": "N -1.37 -0.30 1.25; N 1.58 0.71 -0.75; N -1.44 1.36 -1.28; Nb 0.24 1.00 -2.36; Nb -2.49 -0.80 -0.49; Nb 2.53 0.26 1.03; Nb -0.03 0.22 2.76; N 1.48 1.65 2.13; N 1.56 -1.06 2.45; Nb 0.48 -2.49 -1.84; Nb 2.75 -0.64 -1.84; N -1.61 -2.66 -1.38; N -2.01 2.44 1.63"}, "moving_most_across_the_top": "the guest", "at_the_end": {"neighbours": {"N": {"count": 2, "shortest_Å": 1.94, "mean_Å": 1.95}, "Nb": {"count": 7, "shortest_Å": 2.66, "mean_Å": 2.86}}, "charge_e": 0.84, "volume_Å³": 3.0, "moment_μB": 0.0}, "jump_Å": 2.48, "neighbours_left_behind": 8, "other_atoms_that_moved_over_1_Å": ["Nb 2.1"], "band": [[0.0, 0.0], [0.4, 0.31], [0.5, 0.24], [0.5, 0.49], [0.7, 0.19], [1.9, 0.79], [2.5, 0.71]], "other_bands'_tops_eV": ["0.82", "1.21", "1.30 (unfinished)", "2.81 (unfinished)"], "moved_with_spin": false, "rise_in_the_cell's_pressure_from_start_to_top_GPa": -0.37}}, {"cell": 2, "solution_energy_eV": {"r²SCAN": -0.28, "RPBE": -0.12}, "barrier_eV": {"r²SCAN": 0.92, "PBEsol": 1.05, "RPBE": 0.91}, "top_over_the_element_eV": {"r²SCAN": 0.64, "PBEsol": 0.69, "RPBE": 0.79}, "end_over_start_eV": {"r²SCAN": 0.83, "PBEsol": 0.94, "RPBE": 0.81}, "log10_of_the_hop's_rate_per_s": {"100 °C": {"r²SCAN": 0.5, "PBEsol": -1.3, "RPBE": 0.6, "spread": 1.9}, "400 °C": {"r²SCAN": 6.3, "PBEsol": 5.3, "RPBE": 6.3, "spread": 1.0}}, "in_r²SCAN": {"start's_distance_from_the_void_Å": 0.3, "at_the_start": {"neighbours": {"N": {"count": 3, "shortest_Å": 1.91, "mean_Å": 1.95}, "Nb": {"count": 8, "shortest_Å": 2.6, "mean_Å": 2.75}}, "charge_e": 0.83, "volume_Å³": 2.7, "moment_μB": 0.0, "atoms_near": "N 1.68 0.25 -0.89; N -1.73 0.05 0.92; N -0.86 -0.25 -1.77; Nb -0.53 1.61 1.98; Nb -2.23 1.18 -0.77; Nb 2.29 -1.13 0.70; Nb 1.01 -1.40 -2.08; Nb 0.47 1.50 -2.24; Nb -2.04 -1.75 -0.77; Nb -1.14 -1.38 2.29; Nb 2.34 1.80 0.35; N 0.90 -1.90 2.26; N 1.72 -2.76 -0.44; N -1.21 -2.97 0.78; N 1.01 3.02 1.51"}, "host_atoms_displaced_over_1_Å_at_the_start": {}, "rise_in_the_cell's_pressure_on_insertion_GPa": 0.73, "estimated_change_at_a_relaxed_volume_eV": {"solution_energy": -0.01, "barrier": -0.01}, "at_the_top": {"neighbours": {"N": {"count": 4, "shortest_Å": 1.96, "mean_Å": 2.11}, "Nb": {"count": 5, "shortest_Å": 2.41, "mean_Å": 2.55}}, "charge_e": 0.84, "volume_Å³": 2.7, "moment_μB": 0.0, "atoms_near": "N -1.32 -1.40 0.40; N 0.80 -0.32 1.86; N 1.58 -1.17 -0.80; N -1.66 1.50 0.55; Nb 2.35 0.45 0.35; Nb -1.31 0.16 2.06; Nb -2.16 -0.21 -1.23; Nb 0.94 0.16 -2.44; N 1.59 1.77 -1.22; N -0.93 1.29 -2.20; Nb 1.21 -2.28 1.07; Nb -0.53 3.07 1.52; Nb 1.46 1.30 3.01"}, "moving_most_across_the_top": "the guest", "at_the_end": {"neighbours": {"N": {"count": 3, "shortest_Å": 1.76, "mean_Å": 1.9}, "Nb": {"count": 7, "shortest_Å": 2.43, "mean_Å": 2.69}}, "charge_e": 0.81, "volume_Å³": 2.5, "moment_μB": 0.0}, "jump_Å": 2.26, "neighbours_left_behind": 7, "other_atoms_that_moved_over_1_Å": [], "band": [[0.0, 0.0], [0.3, 0.15], [0.7, 0.51], [1.2, 0.86], [1.6, 0.95], [2.0, 0.87], [2.3, 0.82]], "other_bands'_tops_eV": ["0.95", "0.95", "0.95"], "moved_with_spin": false, "rise_in_the_cell's_pressure_from_start_to_top_GPa": 0.28}}, {"cell": 3, "solution_energy_eV": {"r²SCAN": -0.37, "PBEsol": -0.41, "RPBE": -0.29}, "barrier_eV": {"r²SCAN": 1.07, "PBEsol": 0.83, "RPBE": 0.94}, "top_over_the_element_eV": {"r²SCAN": 0.7, "PBEsol": 0.43, "RPBE": 0.65}, "end_over_start_eV": {"PBEsol": 0.78, "RPBE": 0.88}, "log10_of_the_hop's_rate_per_s": {"100 °C": {"r²SCAN": -1.6, "PBEsol": 1.6, "RPBE": 0.2, "spread": 3.2}, "400 °C": {"r²SCAN": 5.1, "PBEsol": 6.9, "RPBE": 6.1, "spread": 1.8}}, "in_r²SCAN": {"start's_distance_from_the_void_Å": 1.2, "at_the_start": {"neighbours": {"N": {"count": 4, "shortest_Å": 1.96, "mean_Å": 2.11}, "Nb": {"count": 7, "shortest_Å": 2.55, "mean_Å": 2.9}}, "charge_e": 0.87, "volume_Å³": 3.0, "moment_μB": 0.0, "atoms_near": "N 1.35 -0.55 -1.30; N 0.46 1.93 -0.67; N 1.48 0.14 1.52; N -1.79 0.01 -1.36; Nb 0.62 2.01 1.44; Nb -0.53 -1.52 -2.19; Nb 2.54 -1.00 0.30; N -2.38 0.55 1.33; Nb -0.40 1.38 -2.42; Nb -2.68 -1.26 0.20; N 1.28 -2.65 0.73; N -1.31 -2.75 -0.65; Nb 2.43 1.43 -1.57; Nb -2.85 1.60 -0.49; N -1.74 -2.11 1.94; Nb -1.51 -0.34 3.08; N -0.45 1.47 3.21"}, "host_atoms_displaced_over_1_Å_at_the_start": {}, "rise_in_the_cell's_pressure_on_insertion_GPa": 1.02, "estimated_change_at_a_relaxed_volume_eV": {"solution_energy": -0.02, "barrier": 0.01}, "at_the_top": {"neighbours": {"N": {"count": 3, "shortest_Å": 1.84, "mean_Å": 1.91}, "Nb": {"count": 7, "shortest_Å": 2.53, "mean_Å": 2.87}}, "charge_e": 0.85, "volume_Å³": 2.8, "moment_μB": 0.0, "atoms_near": "N 0.25 1.82 0.06; N 0.14 -1.62 -0.95; N -0.84 -0.45 1.77; N 1.91 0.19 1.58; Nb -1.01 -2.20 0.72; Nb 0.00 1.40 2.11; Nb 1.50 -0.36 -2.08; Nb 2.26 1.99 0.27; Nb -1.50 2.60 -0.40; Nb -2.78 0.37 1.39; N -0.13 0.46 -3.13; Nb 1.18 -1.49 2.68; N 2.99 -1.30 -0.68; N -3.08 -1.32 0.24; N 2.41 1.51 -1.79; Nb 1.73 -2.93 -0.34; N -1.93 2.36 1.74; N 0.60 -3.19 1.46"}, "moving_most_across_the_top": "the guest", "at_the_end": {"neighbours": {"N": {"count": 4, "shortest_Å": 1.87, "mean_Å": 1.96}, "Nb": {"count": 7, "shortest_Å": 2.46, "mean_Å": 2.75}}, "charge_e": 0.84, "volume_Å³": 2.4, "moment_μB": 0.0}, "jump_Å": 3.12, "neighbours_left_behind": 9, "other_atoms_that_moved_over_1_Å": [], "band": [[0.0, 0.0], [0.8, 0.05], [1.1, 0.12], [1.1, 0.12], [1.1, 0.49], [1.5, 0.89], [2.3, 1.15], [2.9, 0.98], [3.1, 0.91]], "other_bands'_tops_eV": ["1.56 (unfinished)", "1.59 (unfinished)", "1.95 (unfinished)", "1.64 (unfinished)", "1.64 (unfinished)"], "moved_with_spin": false, "rise_in_the_cell's_pressure_from_start_to_top_GPa": -0.19}}, {"cell": 3, "doubts": ["Some of these results are doubtful; see the notes after them."], "solution_energy_eV": {"RPBE": -0.46}, "barrier_eV": {"PBEsol": 0.74, "RPBE": 0.73}, "top_over_the_element_eV": {"r²SCAN": 0.37, "PBEsol": 0.38, "RPBE": 0.27}, "end_over_start_eV": {"PBEsol": -0.09, "RPBE": 0.31}, "log10_of_the_hop's_rate_per_s": {"100 °C": {"r²SCAN": 1.5, "PBEsol": 3.0, "RPBE": 3.1, "spread": 1.6}, "400 °C": {"r²SCAN": 6.8, "PBEsol": 7.6, "RPBE": 7.7, "spread": 0.9}}, "in_r²SCAN": {"start's_distance_from_the_void_Å": 1.5, "at_the_start": {"neighbours": {"N": {"count": 4, "shortest_Å": 1.91, "mean_Å": 2.02}, "Nb": {"count": 8, "shortest_Å": 2.47, "mean_Å": 2.99}}, "charge_e": 0.85, "volume_Å³": 2.7, "moment_μB": 0.0, "atoms_near": "N -1.55 -1.07 -0.34; N -0.05 1.14 -1.61; N 0.05 0.18 2.04; N 1.65 -1.29 -0.39; Nb 2.24 0.55 -0.89; Nb -1.26 -1.41 1.66; Nb -1.38 -0.49 -2.32; Nb 1.33 1.77 2.13; Nb 0.68 2.94 -0.69; N -0.26 2.85 1.24; Nb 1.10 -3.13 -0.06; Nb -1.51 1.52 2.57; Nb -3.36 0.01 0.11; N 2.47 2.38 0.44; N 0.39 -2.60 2.30; N -2.87 1.04 -1.77; N 2.13 -0.21 -2.89"}, "host_atoms_displaced_over_1_Å_at_the_start": {"N": 2, "Nb": 1}, "rise_in_the_cell's_pressure_on_insertion_GPa": 2.74, "estimated_change_at_a_relaxed_volume_eV": {"solution_energy": -0.14, "barrier": -0.03}, "at_the_top": {"neighbours": {"N": {"count": 3, "shortest_Å": 1.78, "mean_Å": 1.97}, "Nb": {"count": 5, "shortest_Å": 2.44, "mean_Å": 2.63}}, "charge_e": 0.84, "volume_Å³": 2.8, "moment_μB": 0.0, "atoms_near": "N 1.00 -0.69 -1.30; N -0.89 0.92 1.39; N -0.40 -1.76 1.34; Nb -2.19 -0.66 0.86; Nb 1.30 1.23 -1.79; N -2.35 -0.30 -1.12; Nb 0.43 -0.31 2.59; Nb 0.27 -2.52 -0.95; Nb 0.42 2.49 1.28; N 1.91 0.96 2.00; N -0.87 1.90 -2.44; N 1.55 3.03 -0.42"}, "moving_most_across_the_top": "the guest", "at_the_end": {"neighbours": {"N": {"count": 3, "shortest_Å": 1.82, "mean_Å": 1.92}, "Nb": {"count": 10, "shortest_Å": 2.52, "mean_Å": 2.94}}, "charge_e": 0.85, "volume_Å³": 2.7, "moment_μB": 0.0}, "jump_Å": 3.41, "neighbours_left_behind": 8, "other_atoms_that_moved_over_1_Å": ["N 1.2", "Nb 1.1", "N 1.0"], "band": [[0.0, 0.0], [0.6, 0.35], [1.4, 0.83], [2.2, 0.54], [2.9, -0.18], [3.5, -0.64], [3.5, -0.3], [3.5, -0.06], [3.5, 0.37], [3.5, 0.24], [3.4, -0.01]], "band's_warnings": ["neb_end_point"], "other_bands'_tops_eV": ["0.83", "0.83", "0.57 (to no well)", "0.79 (to no well)", "2.91 (unfinished)"], "moved_with_spin": false, "rise_in_the_cell's_pressure_from_start_to_top_GPa": 0.27}, "notes_on_the_results": {"doubts": ["Between its ends the band dips 0.6 eV below both, so the barrier isn't that of leaving the lowest state on the way."]}}], "run_times": ["a search for paths on the learned potential PET-MAD-S 1.6 (113 atoms): 3,061 s on 16 vCPUs (AMD EPYC).", "r²SCAN relaxations and elastic bands in our DFT code, for a guest in a void, 15 runs (113 atoms): 21 to 77 s each on one H100.", "searches for saddles and their ends with a learned potential, and not DFT, 7 runs (113 atoms): 52 to 142 s each on one shared H100.", "searches for lower electronic states, and single points in r²SCAN, PBEsol and RPBE, in our DFT code, 6 runs (113 atoms): 73 to 100 s each on one H100.", "a search for paths on the learned potential PET-MAD-S 1.6 (113 atoms): 1,532 s on 4 vCPUs (AMD EPYC).", "r²SCAN relaxation of an element's crystal in our DFT code (1 atoms): 8 s on 8 vCPUs (AMD EPYC).", "PBEsol relaxation of an element's crystal in our DFT code (1 atoms): 7 s on 8 vCPUs (AMD EPYC).", "RPBE relaxation of an element's crystal in our DFT code (1 atoms): 6 s on 8 vCPUs (AMD EPYC).", "searches for lower electronic states, and single points in r²SCAN, PBEsol and RPBE, in our DFT code, 3 runs (112 atoms): 28 to 33 s each on one H200."]}